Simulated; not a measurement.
{"formula": "SnNb2O6", "space_group": "C2/c", "property": "point defect", "of": {"defect": "F on O's site", "site": ["O", "8f", 0.1435, 0.4605, 0.9267]}, "method": {"name": "r²SCAN supercell at one k-point, searched from several starting structures in PBEsol, relaxed in VASP, given its energies by single points in our DFT code, corrected for its size, and set against HSE06's band edges", "program": "VASP 6.6.1 for the supercells' structures, with our DFT code for their energies, our DFT code for the band edges and the permittivity, and pydefect 0.10.1 for the correction", "known_error": "Twenty donors' levels were 0.15 eV from measured ones on average, but the seven deeper than 0.1 eV were 0.4 off and the worst 1.4; formation energies were 0.5 eV off for Schottky and Frenkel pairs, nearly all in halides, and a like calculation of neutral oxygen vacancies was 0.8 eV off. All those tests but the oxygen vacancies' had VASP's energies for the supercells, and not our DFT code's. The cells weren't relaxed again in our DFT code, which would usually change the energies only slightly. A capture's relaxation and emission peak are more sensitive to that."}, "notes": ["Only the nearest neighbours are listed, so longer bonds may be left out. In such a compound of Nb, HSE06's gap may be too wide as well as too narrow, and the levels' depths err with it. The edges' error also passes into the formation energies of charged states, and of those with a shallow or localised carrier.", "The remaining notes are on the crystal's structure and ground state.", "The gap in r²SCAN is typically 20 to 30% too narrow, by our tests."], "caution": "Some of these results are doubtful; see the notes after them.", "values": {"host_band_gap_eV": 2.5, "stable_charges": [1, 0], "further_charges_may_be_stable": true, "transition_levels": [{"charges": "+1/0", "above_valence_band_eV": 2.11, "below_conduction_band_eV": 0.4, "kind": "electron localised at the defect"}], "formation_energy_with_fermi_level_at_valence_band_top_eV": {"+1": -1.37, "0": 0.74}, "formation_energy_with_fermi_level_in_mid_gap_eV": -0.12, "growth_for_these_energies": {"favours_the_defect": "most", "chemical_potentials_from_elements_at_0_K_eV": {"F": -3.61, "O": -2.86}, "in_equilibrium_with": ["elemental Sn", "solid NbO₂F from our own calculations"]}, "unpaired_electrons": {"+1": 0, "0": 1}, "capture_of_a_carrier": {"charge_before": 0, "captures": "hole", "zero_phonon_line_eV": 2.11, "relaxation_energy_eV": 0.57, "mean_phonon_energy_meV": 76, "huang_rhys_factor": 7.6, "classical_barrier_to_nonradiative_capture_eV": 1.02, "emission_peak_if_radiative_eV": 1.53, "emission_width_at_300_K_eV": 0.52}}, "structure": {"cell": {"a": 17.168, "b": 4.892, "c": 5.586, "beta": 91.4}, "sites": [["Sn", "4e", 0, 0.2273, 0.25], ["Nb", "8f", 0.1699, 0.2407, 0.6749], ["O", "8f", 0.0729, 0.0804, 0.5931], ["O", "8f", 0.1435, 0.4605, 0.9267], ["O", "8f", 0.2192, 0.0607, 0.3508]], "relaxed_in": "r²SCAN", "starting_structure": "a measured one from the Crystallography Open Database"}, "ground_state": {"method": "r²SCAN", "program": "our DFT code", "energy_above_hull_meV_per_atom": 0, "magnetic_order": "none"}, "notes_on_the_results": {"notes": ["Charges from +1 to −1 were calculated, in a supercell of 72 atoms whose images lie 10.4 Å apart. There, at one mean-value k-point, away from Γ, VASP relaxed ten defect structures with PBEsol, and then, with r²SCAN, the best at each charge that the defect held. A relaxation stops, often at its first step in the second functional, once it is predicted to gain under 4 meV more in the first or 8 meV in the second, and that gain is counted. One that runs out of steps may have up to 50 meV left. The size correction (after Kumagai and Oba) uses a static permittivity of 20 to over 200 by axis. Of three sites it is on the one that is lowest at a charge of +1, by 0.02 and 0.10 eV in PBEsol. Its other charges were started only there, and on another site its levels may differ.", "Aligned by the mean electrostatic potential, HSE06's valence-band top lies 0.28 eV below r²SCAN's, and its conduction-band bottom 0.34 eV above r²SCAN's, whose gap is 1.89 eV with the supercell's settings. These values leave out spin–orbit coupling, which hardly changes the ground state's gap. Unless it is said below, a deep level stays put while those edges move, so its depth changes by that edge's shift.", "The formation energies and levels are from single points in our DFT code with r²SCAN, at the same k-point, on the structures that VASP relaxed: the perfect cell's and the defect's at a charge of +1, and also as the trapped electron distorts it. The elements' energies are our DFT code's too, as the chemical potentials are. The structures, the spins, the orbitals that decide which states count and the relaxation that follows a capture are VASP's. So are r²SCAN's own gap and band edges above, and the energy by which the perfect crystal traps a carrier, which therefore compares only roughly with the energies here.", "At the level (+1/0) the electron is localised on a single Nb (one with 1 F and 5 O neighbours). Its energy is taken from the orbital that it fills, in the distorted cell with that orbital empty, since r²SCAN would spread it out, and moves with the conduction-band bottom from r²SCAN to HSE06. It isn't known whether the defect can turn negative, since no starting structure put a second electron into the first one's distortion.", "At a charge of +1, it has 2 Nb at 2.06 to 2.19 Å, where O had 2 Nb at 1.84 to 2.06 Å. At a charge of 0 the defect has the localised electron. 62% of its orbital is on one Nb, with 12% on another Nb nearby. The first Nb's 5 bonds to O, of 1.87 to 2.15 Å, change by between −0.02 and +0.11 Å, and its bond to F, of 2.06 Å, lengthens by 0.02 Å.", "At a charge of 0 the defect can capture a hole from the valence-band top, which frees 2.11 eV. The atoms then move, by 1.6 amu^½ Å in mass-weighted distance, and give 0.57 eV to phonons, so the emission peaks at 1.53 eV. Of that relaxation, 0.26 eV is the correction for the cell's size, mostly for the ions' polarisation beyond it. The motion and its forces are only those within the cell. By the forces that set off that motion, the phonons' mean energy is 76 meV, and so the Huang–Rhys factor is 7.6. That makes the band 0.49 eV wide at half its height in the cold, and 0.52 eV at 300 K. The two states' parabolas cross 1.0 eV up, which is the classical barrier to capture without light. Any error in HSE06's gap passes into these energies. Stiff modes rule the phonons' mean energy, so the Huang–Rhys factor is a lower bound. The hole is taken from its band's edge, though by this method it first traps itself in this crystal, by perhaps 0.26 eV, which would lower the zero-phonon line by as much. In our tests in GaN, this method's emission peaks were 0.15 to 0.9 eV too low.", "By this method an electron also traps itself in the perfect crystal, by perhaps 0.18 eV, so no more than the rest of its depth binds it to the defect.", "F₂ and O₂ are taken as no richer than at 1000 K and 1 bar, and all else is at 0 K. With the Fermi level less than 1.37 eV above the valence-band top its energy is below zero, so it would form until it had pushed the Fermi level back."]}, "run_times": {"this_property": ["Our DFT code, r²SCAN single point, 4 runs: from 10 s (18 atoms, 36 k-points) to 22 s (72 atoms, 1 k-point, charged cell) on 4 vCPUs (Intel Xeon), summing to 65 s.", "Our DFT code, HSE06 single point with band energies (18 atoms, 36 k-points, bands at 3 k-points): 58 s on 16 vCPUs (AMD EPYC).", "Our DFT code, r²SCAN single point with band energies, 2 runs (18 atoms, 100 k-points): 18 s (bands at 4 k-points) and 35 s (bands at 14 k-points) on 4 vCPUs.", "Our DFT code, r²SCAN DFPT Γ-point phonons, permittivity and Born charges with their ground state (18 atoms, 72 k-points, 72-point k-mesh for the density and further k-points of its own for the field's response): 53 s on 16 vCPUs (Intel Xeon).", "Our DFT code, r²SCAN DFPT Γ-point phonons with their ground state (18 atoms, 270 k-points): 3.0 min on 16 vCPUs (Intel Xeon).", "pydefect, finite-size charge corrections, 14 runs: 2 to 3 s each on 4 vCPUs, summing to 33 s.", "Its runs, timed or not, include those on the perfect crystal, and any on an element, but not those behind its hull of competing phases."]}}